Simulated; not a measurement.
{"formula": "Ag2HgGeTe2Se2", "space_group": "Fmm2", "property": "dielectric response", "method": {"name": "r²SCAN perturbation theory for the field, and r²SCAN+rVV10 finite displacements for the vibrations, at 0 K", "program": "dft", "known_error": "In our tests against measurements, in r²SCAN, electronic permittivities were typically 5% off (81 crystals)."}, "notes": ["HSE06, or a U, can also open a gap in a crystal that is really a metal, and an insulator's response then doesn't apply to it.", "The remaining notes are on the crystal's structure and ground state.", "The ground state's two gaps alone don't show whether spin–orbit coupling has inverted the bands.", "r²SCAN+rVV10 puts Cu's and Ag's filled d levels too high, so such a compound's gap is typically 0.6 to 1.1 eV too narrow, and can close."], "structure": {"cell": {"a": 8.563, "b": 8.821, "c": 12.223}, "sites": [["Ag", "8b", 0.25, 0.25, 0], ["Hg", "4a", 0, 0, 0.2383], ["Ge", "4a", 0, 0, 0.7266], ["Te", "8c", 0, 0.2303, 0.8589], ["Se", "8d", 0.228, 0, 0.6128]], "relaxed_in": "r²SCAN+rVV10", "starting_structure": "a calculated one from the Open Quantum Materials Database"}, "values": {"static_permittivity": null, "electronic_permittivity": null, "ionic_permittivity": null, "refractive_index": null, "principal_refractive_indices": null, "birefringence": null, "reflectance_below_the_gap": null, "electronic_polarisability_Å3_per_formula_unit": null, "static_permittivity_tensor": null, "electronic_permittivity_tensor": null, "born_charges_e": null, "infrared_active_frequencies_cm-1": null, "permittivity_that_each_adds": null, "other_optical_frequencies_cm-1": null, "highest_polar_longitudinal_frequency_cm-1": null}, "ground_state": {"method": "r²SCAN+rVV10", "program": "dft", "energy_above_hull_meV_per_atom": 43, "magnetic_order": "none"}, "notes_on_the_results": {"notes": ["No permittivity is given. In r²SCAN+rVV10 the crystal has no gap, so it screens a steady field completely.", "The crystal has no gap in r²SCAN+rVV10, and a separate run found one of 0.26 eV in HSE06. Band gap in HSE06, with spin–orbit coupling: 0.15 eV, against 0.26 eV without it."]}}